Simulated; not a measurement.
{"material": "amorphous SiO₂/largely crystalline HfO₂ with an oxide layer of 75% Pr and 25% Sc", "family": "dipole layers between amorphous silica and largely crystalline hafnia", "design": {"dopant": "Pr", "codopant": "Sc", "share": 25}, "added_cations_1e14_per_cm2": {"Pr": 5.44, "Sc": 1.81}, "method": "Learned potentials made this structure. NEP89 quenched the two films, and PET-MAD relaxed them, and then, with every mass set to 25 u, melted the middle of the stack at 5000 K, held it at 3200 K for 4.5 ps, cooled it to 1400 K in 9 ps and then to 100 K, and relaxed it. r²SCAN in our DFT code at 500 eV (PAW, Γ point, dipole correction) then relaxed it for up to 12 steps, towards 0.12 eV/Å. Atoms tagged 0 stayed where the potentials put them, and those tagged 2 moved as one body. The undoped stacks' and crystalline oxides' values were calculated beforehand in our DFT code, with the same PAW files. A threshold shift is the vacuum step of a blank, which is the same stack with a layer of HfO₂, less this stack's. The learned potential is poor for open 4f shells, so it melted La in place of Pr, and only the DFT relaxation tells the two apart. There Pr is trivalent, with its 4f electrons held in the core, so their levels are left out of the gap.", "check_against_measurements": "This method missed its check: for six elements, differences between mean shifts were 0.32 V off, where 0.25 was allowed and predicting no change gives 0.44. That supports a large change's direction, and not its size. The other quantities are unchecked. No measured shift was compared for Pr. Measured with Sc alone, in other stacks: −0.05 V for a whole film of its oxide, with fixed charge taken out (Adachi et al., ECS Transactions 11(4), 157, 2007).", "limits": "There is no silicon channel, gate metal or fixed charge, and the layer was put at the interface by hand. The potentials have no explicit long-range electrostatics. PET-MAD's energies favour large dipoles more than r²SCAN's do, so it probably exaggerates differences between layers. The slab's free faces can set its gap. The melt's height is fixed by an assumed volume for each oxide, which the added thickness mostly repeats.", "note": "This is one small glass. Its step scatters from glass to glass by 0.6 to 1.2 V, depending on the layer, so only the mean of many is a prediction. A state's shares are as our DFT code divides it among the atoms, and another division would give other shares.", "caution": "Some of these results are doubtful; see the notes after them.", "zero_of_the_shifts": "The blank only adds HfO₂ to HfO₂, which should shift nothing, yet its vacuum step lies 0.26 ± 0.05 V from that of the stack with no layer, for an unknown cause. So the zero of these shifts is unsure by about that much, and those from the blank were mostly more negative than the measured ones.", "threshold_shift_of_all_cells_V": {"mean": -0.651, "standard_error": 0.072, "cells": 128, "mean_from_the_stack_with_no_layer": -0.387}, "r2SCAN": {"vacuum_step_hafnia_less_silica_eV": -0.901, "slab_gap_eV": 4.477, "highest_filled_state_shares": {"Si": 0.0, "O": 0.95, "Hf": 0.04, "Sc": 0.0, "Pr": 0.01}, "lowest_empty_state_shares": {"Si": 0.01, "O": 0.44, "Hf": 0.43, "Sc": 0.04, "Pr": 0.09}, "threshold_shift_V": -0.472, "largest_force_left_eV_per_angstrom": 0.129, "dopants": {"Pr": {"effective_coordination_number": 5.61, "oxygen_bond_angstrom": 2.414, "share_of_its_oxygens_on_Si": 0.48, "share_of_its_oxygens_on_Hf": 0.56}, "Sc": {"effective_coordination_number": 4.47, "oxygen_bond_angstrom": 2.072, "share_of_its_oxygens_on_Si": 0.33, "share_of_its_oxygens_on_Hf": 0.33}}, "Si_O_Si_bridges": 42, "oxygens_on_one_Si": 13, "O_O_bonds": 0}, "structure_from_the_learned_potentials": {"cell_angstrom": [10.5, 10.5, 29.0], "elements": "Si Si Si O Si O Si O O O O Si Si Si Si O O Si O Si Si O O Si O Si O O Si O O Si O Si O Si Si O Si Si Si O O O O O O O O Si O O O O Si O O O O O O O O O O O O O O O O O O Hf Hf O O O O O O O O O Hf O O O O O O O O Hf O O O Hf O Hf O O Hf O Hf Hf Hf O O O Hf O O Hf Hf O O Hf O O Hf Hf O O O Hf Hf O O Hf Hf O Hf O O O O Hf Hf O O Hf O O O Sc O O Pr O Pr O Pr Pr O O Pr O O Sc Pr O O O", "tags": "10111100011101110101110110100110100001000111000001010100100100000101011121111211211122212221211122121122112222222211222211212111121121211212122111111111111111111111", "positions_angstrom": [[3.811, 3.082, 16.542], [4.583, 10.281, 6.188], [4.527, 6.265, 10.532], [9.883, 10.23, 12.147], [0.418, 9.001, 11.741], [8.467, 3.879, 10.124], [7.96, 3.932, 8.574], [3.571, 0.845, 5.43], [2.392, 4.998, 7.692], [2.705, 1.057, 9.911], [5.716, 6.994, 9.69], [9.357, 6.432, 12.152], [2.43, 1.911, 5.947], [2.487, 0.316, 13.081], [4.637, 3.228, 10.488], [4.046, 0.157, 13.505], [4.439, 0.126, 7.791], [1.998, 2.267, 10.784], [9.932, 1.533, 7.446], [9.682, 3.533, 11.145], [8.766, 0.781, 11.485], [5.153, 4.766, 10.557], [4.771, 2.489, 8.968], [4.495, 7.336, 13.501], [5.28, 2.509, 11.756], [3.667, 1.329, 8.592], [3.136, 6.435, 9.763], [2.744, 3.464, 5.518], [8.448, 7.494, 6.745], [10.491, 7.623, 12.524], [1.873, 9.545, 12.216], [3.612, 7.319, 6.475], [1.992, 1.708, 12.319], [7.721, 10.218, 6.006], [0.664, 5.128, 5.826], [2.115, 6.365, 8.523], [6.062, 6.389, 8.213], [9.182, 2.274, 12.078], [2.249, 4.91, 6.067], [8.604, 1.15, 8.3], [9.87, 1.815, 5.842], [3.022, 3.495, 10.699], [0.26, 8.728, 10.149], [8.999, 6.822, 10.575], [9.361, 3.34, 5.505], [0.924, 1.578, 5.377], [7.606, 2.42, 8.115], [9.434, 7.773, 8.022], [8.337, 8.736, 5.704], [10.033, 7.424, 9.466], [4.711, 6.505, 7.353], [1.662, 0.486, 14.474], [7.852, 10.403, 7.619], [7.341, 0.322, 12.002], [9.651, 4.77, 6.248], [9.295, 4.494, 7.821], [0.66, 6.31, 9.185], [6.132, 10.405, 5.661], [3.072, 6.178, 5.419], [10.006, 4.87, 12.042], [4.128, 8.732, 5.888], [7.008, 7.414, 7.438], [8.808, 6.131, 5.914], [6.715, 4.896, 8.203], [2.352, 7.602, 7.484], [3.263, 7.786, 14.469], [8.712, 0.802, 5.263], [4.197, 6.778, 12.019], [2.51, 1.845, 7.574], [8.918, 0.829, 9.861], [8.197, 6.479, 13.233], [0.538, 2.907, 10.45], [8.596, 1.566, 23.664], [3.036, 6.84, 19.572], [8.314, 10.26, 19.592], [4.441, 6.622, 18.112], [2.228, 2.964, 17.189], [8.566, 3.317, 21.709], [4.459, 1.437, 20.07], [1.76, 10.401, 17.869], [0.911, 8.552, 23.737], [4.453, 8.472, 20.023], [1.993, 5.048, 19.388], [4.478, 5.052, 20.087], [4.72, 5.054, 22.194], [8.6, 8.558, 23.673], [8.563, 10.305, 21.717], [9.666, 7.059, 17.968], [5.84, 3.308, 21.897], [3.35, 1.559, 23.676], [8.569, 6.816, 21.708], [5.122, 8.319, 16.332], [0.596, 6.811, 21.908], [3.012, 3.367, 19.674], [7.2, 2.633, 14.787], [9.669, 5.096, 20.049], [3.352, 8.549, 23.664], [7.31, 6.807, 23.29], [9.755, 1.511, 20.009], [9.976, 5.062, 22.195], [1.889, 1.68, 19.65], [4.361, 10.19, 18.172], [7.304, 3.312, 23.29], [3.317, 6.788, 21.716], [8.42, 6.786, 19.555], [2.986, 10.33, 19.629], [9.976, 8.557, 22.207], [3.31, 10.311, 21.719], [3.311, 3.299, 21.71], [3.35, 5.045, 23.67], [9.977, 1.56, 22.202], [0.909, 1.56, 23.732], [0.907, 5.06, 23.728], [7.308, 10.309, 23.298], [5.719, 8.49, 18.333], [7.23, 1.585, 19.769], [0.588, 3.31, 21.911], [2.061, 10.306, 23.307], [6.161, 8.555, 23.721], [0.589, 10.307, 21.924], [8.403, 3.349, 19.612], [5.748, 4.993, 18.4], [6.155, 5.058, 23.719], [5.707, 8.39, 13.384], [8.597, 5.066, 23.66], [3.562, 6.443, 16.098], [5.696, 1.421, 18.398], [9.662, 10.336, 18.033], [4.472, 3.236, 18.32], [2.06, 6.802, 23.3], [0.483, 8.64, 18.143], [1.898, 8.575, 19.749], [4.719, 1.559, 22.199], [9.723, 8.604, 20.026], [6.157, 1.565, 23.723], [7.211, 8.473, 19.766], [9.774, 4.391, 15.579], [4.728, 8.553, 22.197], [0.377, 1.499, 18.196], [5.835, 10.309, 21.913], [0.444, 8.76, 16.128], [2.06, 3.306, 23.298], [5.842, 6.804, 21.899], [6.944, 6.711, 17.827], [9.743, 3.233, 18.094], [6.206, 10.291, 13.474], [3.454, 3.04, 14.877], [2.111, 7.22, 17.607], [3.344, 9.985, 15.98], [7.189, 5.034, 19.792], [1.165, 3.238, 14.686], [7.583, 9.619, 14.77], [7.165, 7.411, 15.151], [0.498, 5.252, 17.444], [2.041, 5.323, 15.611], [6.865, 10.248, 18.024], [5.535, 3.605, 13.816], [7.053, 3.307, 17.824], [5.117, 6.104, 14.42], [8.53, 3.037, 16.206], [9.862, 10.205, 15.006], [4.629, 4.612, 16.447], [10.193, 1.724, 16.095], [4.702, 1.66, 16.517]]}, "structure_after_r2SCAN": {"cell_angstrom": [10.5, 10.5, 29.0], "elements": "Si Si Si O Si O Si O O O O Si Si Si Si O O Si O Si Si O O Si O Si O O Si O O Si O Si O Si Si O Si Si Si O O O O O O O O Si O O O O Si O O O O O O O O O O O O O O O O O O Hf Hf O O O O O O O O O Hf O O O O O O O O Hf O O O Hf O Hf O O Hf O Hf Hf Hf O O O Hf O O Hf Hf O O Hf O O Hf Hf O O O Hf Hf O O Hf Hf O Hf O O O O Hf Hf O O Hf O O O Sc O O Pr O Pr O Pr Pr O O Pr O O Sc Pr O O O", "tags": "10111100011101110101110110100110100001000111000001010100100100000101011121111211211122212221211122121122112222222211222211212111121121211212122111111111111111111111", "positions_angstrom": [[3.555, 2.35, 16.311], [4.583, 10.281, 6.188], [4.532, 6.253, 10.501], [10.124, 10.224, 11.975], [0.603, 8.971, 11.521], [8.481, 3.847, 10.122], [7.96, 3.932, 8.574], [3.571, 0.845, 5.43], [2.392, 4.998, 7.692], [2.714, 1.024, 9.894], [5.722, 7.0, 9.68], [9.466, 6.443, 12.127], [2.43, 1.911, 5.947], [2.596, 0.08, 12.943], [4.643, 3.215, 10.463], [4.126, -0.036, 13.391], [4.439, 0.126, 7.791], [2.013, 2.198, 10.805], [9.932, 1.533, 7.446], [9.706, 3.51, 11.132], [8.868, 0.717, 11.482], [5.127, 4.749, 10.462], [4.771, 2.489, 8.968], [4.493, 7.007, 13.538], [5.336, 2.444, 11.659], [3.667, 1.329, 8.592], [3.127, 6.448, 9.758], [2.744, 3.464, 5.518], [8.448, 7.494, 6.745], [10.637, 7.653, 12.403], [2.109, 9.405, 11.891], [3.612, 7.319, 6.475], [1.989, 1.518, 12.301], [7.721, 10.218, 6.006], [0.664, 5.128, 5.826], [2.115, 6.365, 8.523], [6.062, 6.389, 8.213], [9.245, 2.232, 12.086], [2.249, 4.91, 6.067], [8.604, 1.15, 8.3], [9.87, 1.815, 5.842], [3.038, 3.428, 10.787], [0.356, 8.687, 9.965], [9.03, 6.845, 10.574], [9.361, 3.34, 5.505], [0.924, 1.578, 5.377], [7.606, 2.42, 8.115], [9.434, 7.773, 8.022], [8.337, 8.736, 5.704], [10.05, 7.375, 9.426], [4.711, 6.505, 7.353], [1.646, -0.069, 14.268], [7.852, 10.403, 7.619], [7.571, 0.098, 12.138], [9.651, 4.77, 6.248], [9.295, 4.494, 7.821], [0.65, 6.238, 9.154], [6.132, 10.405, 5.661], [3.072, 6.178, 5.419], [10.034, 4.866, 11.988], [4.128, 8.732, 5.888], [7.008, 7.414, 7.438], [8.808, 6.131, 5.914], [6.715, 4.896, 8.203], [2.352, 7.602, 7.484], [3.11, 7.234, 14.401], [8.712, 0.802, 5.263], [4.226, 6.738, 11.98], [2.51, 1.845, 7.574], [8.908, 0.828, 9.856], [8.412, 6.588, 13.292], [0.567, 2.863, 10.465], [8.298, 0.75, 23.409], [2.713, 6.032, 19.332], [8.056, 9.465, 19.358], [4.152, 5.841, 17.903], [1.942, 2.197, 16.871], [8.268, 2.501, 21.455], [4.159, 0.71, 19.828], [1.513, 9.559, 17.509], [0.613, 7.736, 23.483], [4.124, 7.672, 19.804], [1.702, 4.23, 19.106], [4.188, 4.231, 19.836], [4.422, 4.239, 21.939], [8.302, 7.743, 23.419], [8.265, 9.49, 21.463], [9.386, 6.191, 17.753], [5.542, 2.492, 21.643], [3.052, 0.743, 23.421], [8.271, 6.001, 21.454], [4.921, 7.628, 16.246], [0.298, 5.995, 21.654], [2.729, 2.558, 19.435], [6.834, 1.636, 14.539], [9.388, 4.259, 19.789], [3.054, 7.734, 23.409], [7.012, 5.992, 23.035], [9.478, 0.714, 19.751], [9.678, 4.247, 21.94], [1.61, 0.861, 19.34], [4.117, 9.453, 17.994], [7.006, 2.496, 23.035], [3.019, 5.972, 21.461], [8.133, 5.972, 19.32], [2.674, 9.527, 19.368], [9.678, 7.742, 21.952], [3.012, 9.496, 21.464], [3.013, 2.483, 21.455], [3.052, 4.23, 23.415], [9.679, 0.744, 21.947], [0.611, 0.745, 23.478], [0.609, 4.244, 23.473], [7.01, 9.494, 23.043], [5.427, 7.719, 18.206], [6.95, 0.8, 19.568], [0.29, 2.494, 21.657], [1.763, 9.49, 23.053], [5.863, 7.74, 23.467], [0.291, 9.492, 21.669], [8.147, 2.534, 19.35], [5.472, 4.224, 18.161], [5.857, 4.243, 23.464], [5.585, 8.178, 13.674], [8.299, 4.251, 23.406], [3.271, 5.747, 15.909], [5.45, 0.67, 18.201], [9.413, 9.525, 17.818], [4.157, 2.486, 18.033], [1.762, 5.986, 23.046], [0.172, 7.814, 17.85], [1.599, 7.784, 19.481], [4.421, 0.744, 21.945], [9.438, 7.78, 19.767], [5.859, 0.749, 23.468], [6.937, 7.678, 19.584], [9.429, 3.524, 15.339], [4.43, 7.738, 21.942], [0.116, 0.656, 17.89], [5.537, 9.493, 21.659], [-0.064, 7.754, 15.873], [1.762, 2.49, 23.044], [5.544, 5.988, 21.644], [6.672, 5.952, 17.638], [9.47, 2.384, 17.796], [6.361, 10.231, 13.655], [3.25, 2.368, 14.654], [1.817, 6.406, 17.369], [3.341, 9.373, 15.738], [6.906, 4.213, 19.54], [0.92, 2.449, 14.508], [7.618, 9.287, 14.861], [7.089, 7.083, 15.202], [0.216, 4.435, 17.17], [1.798, 4.599, 15.368], [6.599, 9.468, 17.837], [5.27, 3.132, 13.823], [6.771, 2.474, 17.576], [5.082, 5.629, 14.257], [8.298, 2.089, 15.944], [9.88, 9.342, 14.543], [4.403, 3.893, 16.181], [9.988, 0.858, 15.784], [4.474, 0.929, 16.284]]}, "notes_on_the_results": {"known_limit": "Where our DFT code holds a lanthanide's 4f shell in the core, it uses pslibrary's PAW files with an added f projector. That projector was set by agreement with VASP, so a repeat in VASP isn't wholly independent. "}, "run_times": ["melt and quench of 2 cells with the learned potential PET-MAD, 64 runs (164 atoms): 2,229 to 6,141 s each on 4 vCPUs (AMD EPYC, Intel Xeon).", "r²SCAN relaxation in our DFT code, 128 runs (164 atoms): 141 to 1,591 s each on 16 vCPUs (AMD EPYC, Intel Xeon).", "HSE06 single point in our DFT code, 4 runs (164 atoms): 401 to 1,098 s each on 16 vCPUs (AMD EPYC, Intel Xeon)."]}